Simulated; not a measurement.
{"formula": "MoMn8Ru3", "space_group": "P3m1", "property": "electric field gradients and quadrupole couplings", "method": {"name": "r²SCAN", "program": "dft", "known_error": "In our tests on 74 crystals, none a known magnet or with a U, 83 quadrupole couplings lay typically 10% from the measured ones, but small ones can be far off, and in four salts with nearly degenerate d orbitals Fe's Mössbauer splittings were mostly 1.6 to 3 times too large."}, "notes": ["The gradients are for atoms at rest. Vzz is the tensor's principal value of largest size. A coupling is the size of eQVzz/h, for the isotope's tabulated quadrupole moment Q (Stone, IAEA, INDC(NDS)-0833, 2021). A site's number counts its element's sites in the structure's order.", "The remaining notes are on the crystal's structure and ground state.", "A non-collinear magnetic order, of which none was calculated, may be lower.", "r²SCAN can give a metal moments that are too large, or that the real one lacks, and can choose the wrong order."], "caution": "Some of these results are doubtful; see the notes after them.", "structure": {"cell": {"a": 4.793, "c": 7.778}, "sites": [["Mo", "1a", 0, 0, 0], ["Mn", "1b", "1/3", "2/3", 0.0697], ["Mn", "1b", "1/3", "2/3", 0.57], ["Mn", "3d", 0.1599, 0.8401, 0.3208], ["Mn", "3d", 0.5072, 0.4928, 0.8171], ["Ru", "1a", 0, 0, 0.6422], ["Ru", "1c", "2/3", "1/3", 0.1371], ["Ru", "1c", "2/3", "1/3", 0.4988]], "relaxed_in": "r²SCAN", "starting_structure": "a calculated one from the Alexandria database"}, "values": {"sites": {"Mo": {"Vzz_1e21_V_per_m2": -4.15, "asymmetry": 0.58, "isotope": "95Mo", "quadrupole_coupling_size_MHz": 2.21, "highest_NQR_line_MHz": 0.626}, "Mn1": {"Vzz_1e21_V_per_m2": -2.62, "asymmetry": 0.04, "Vzz_axis": "at 33° to its shortest bond (to Mn)", "isotope": "55Mn", "quadrupole_coupling_size_MHz": 20.9, "highest_NQR_line_MHz": 6.26}, "Mn2": {"Vzz_1e21_V_per_m2": -3.16, "asymmetry": 0.03, "Vzz_axis": "along c", "isotope": "55Mn", "quadrupole_coupling_size_MHz": 25.3, "highest_NQR_line_MHz": 7.57}, "Mn3": {"Vzz_1e21_V_per_m2": -2.21, "asymmetry": 0.13, "isotope": "55Mn", "quadrupole_coupling_size_MHz": 17.6, "highest_NQR_line_MHz": 5.27}, "Mn4": {"Vzz_1e21_V_per_m2": -2.11, "asymmetry": 0.26, "Vzz_axis": "at right angles to c", "isotope": "55Mn", "quadrupole_coupling_size_MHz": 16.8, "highest_NQR_line_MHz": 4.97}, "Ru1": {"Vzz_1e21_V_per_m2": -1.88, "asymmetry": 0.91, "isotope": "101Ru", "quadrupole_coupling_size_MHz": 20.9, "highest_NQR_line_MHz": 5.6}, "Ru2": {"Vzz_1e21_V_per_m2": -1.38, "asymmetry": 0.86, "isotope": "101Ru", "quadrupole_coupling_size_MHz": 15.3, "highest_NQR_line_MHz": 4.14}, "Ru3": {"Vzz_1e21_V_per_m2": 1.75, "asymmetry": 0.9, "isotope": "101Ru", "quadrupole_coupling_size_MHz": 19.4, "highest_NQR_line_MHz": 5.22}}}, "ground_state": {"method": "r²SCAN", "program": "dft", "energy_above_hull_meV_per_atom": 217, "magnetic_order": "antiferromagnetic"}, "notes_on_the_results": {"notes": ["By Löwdin's projections, Mn1's d orbitals hold 5.70 electrons, and dxy + dx²−y² − (dxz + dyz)/2 − dz² is −0.06, with z along the axis of Vzz; Mn2's d orbitals hold 5.71 electrons, and dxy + dx²−y² − (dxz + dyz)/2 − dz² is −0.09, with z along the axis of Vzz; Mn3's d orbitals hold 5.79 electrons, and dxy + dx²−y² − (dxz + dyz)/2 − dz² is −0.16, with z along the axis of Vzz. These counts move charge from anions to cations, so they compare only between sites with like neighbours, and to about 0.03 electron. A positive imbalance makes Vzz more positive, but uneven p orbitals, which aren't counted, often outweigh it.", "At Mo, Ru1, Ru2 and Ru3, a coarser mesh of k-points may change the gradient by up to a quarter, or by 0.04 × 10²¹ V/m² where it is small.", "The gradients are those of the magnetic state, whose order, uneven filling of the orbitals or slight distortion can give a site a gradient or an asymmetry that the structure's symmetry forbids. Where it makes a site's atoms differ, the largest is given. Vzz runs from −2.21 to +1.05 at Mn3 and from −2.11 to +1.09 at Mn4. An NQR line leaves out the hyperfine field of that order, which would split it.", "Where the asymmetry is near 1, Vzz's sign and axis say little.", "The remaining notes are on the crystal's structure and ground state.", "In its magnetic order, a distortion strains the crystal by up to 0.8% and shifts atoms by up to 0.07 Å, which is averaged out in the structure that is given."]}, "run_times": {"this_property": ["r²SCAN single point with electric field gradients, 2 runs (24 atoms, spin-polarised): 7.4 min (288 k-points) and 23 min (576 k-points) on 16 vCPUs.", "r²SCAN single point (24 atoms, 288 k-points, spin-polarised): 5.3 min on 16 vCPUs (AMD EPYC).", "Together these used 9.6 vCPU-hours."]}}